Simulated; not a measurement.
{"formula": "BaPt2InSn", "space_group": "P4/nmm", "property": "plasma frequency and Fermi velocity", "method": {"name": "r²SCAN", "program": "The DFT code and BoltzTraP2 26.3.1", "known_error": "In our tests on 28 metals, its plasma frequencies missed the measured ones by 13% in the median and were mostly too high, most of all in the magnets Fe and FeSn, at 1.7 and 2.6 times the measured."}, "notes": ["BoltzTraP2 interpolated the bands from 228 irreducible k-points. The sums over the Fermi surface are at 300 K, without spin–orbit coupling. The plasma frequency is Drude's, unscreened. All electrons are taken to have one mean free path λ, which isn't calculated. Correlations that make electrons heavier are left out."], "caution": "The crystal's structure or ground state is in some doubt; see the notes after the results.", "structure": {"origin_choice": 2, "cell": {"a": 4.813, "c": 10.542}, "sites": [["Ba", "2c", 0.25, 0.25, 0.239], ["Pt", "2a", 0.75, 0.25, 0], ["Pt", "2c", 0.25, 0.25, 0.6206], ["In", "2c", 0.25, 0.25, 0.8794], ["Sn", "2b", 0.75, 0.25, 0.5]], "relaxed_in": "r²SCAN", "starting_structure": "a calculated one from the Open Quantum Materials Database"}, "values": {"plasma_frequency_eV": 4.19, "rms_fermi_velocity_1e5_m_per_s": 6.37, "resistivity_times_mean_free_path_1e-16_ohm_m2": 18.7, "lowest_plasma_frequency_eV": 2.33, "highest_plasma_frequency_eV": 4.86, "resistivity_times_mean_free_path_along_best_axis_1e-16_ohm_m2": 14.1, "resistivity_times_mean_free_path_along_worst_axis_1e-16_ohm_m2": 53.1}, "ground_state": {"method": "r²SCAN", "program": "dft", "energy_above_hull_meV_per_atom": 29, "magnetic_order": "none"}, "notes_on_the_results": {"notes": ["The plasma frequency is 4.86 eV in the ab plane and 2.33 along c, with a root mean square of 4.19. On their own k-mesh, these sums have 0.40 states per eV and atom at the Fermi level.", "The resistivity times λ is 14.1 × 10⁻¹⁶ Ω m² in the ab plane and 53.1 along c, with a harmonic mean of 18.7.", "The remaining notes are on the crystal's structure and ground state.", "The crystal lies 29 meV per atom above another structure of this formula, one from OQMD in space group P2_1/m."]}, "run_times": {"this_property": ["r²SCAN single point with band energies (10 atoms, 192 k-points, bands at 40 k-points): 29 s on 4 vCPUs (Intel Xeon).", "r²SCAN single point with band energies, 4 runs (10 atoms, 192 k-points): from 8 s (bands at 105 k-points) to 56 s (bands at 320 k-points) on 16 vCPUs, summing to 97 s.", "BoltzTraP2, band interpolation and Boltzmann transport, 3 runs (10 atoms, 8 bands): from 3 s (40 irreducible k-points) to 5 s (228 irreducible k-points) on 4 vCPUs (AMD EPYC), summing to 12 s.", "Together these used 29 vCPU-minutes."]}}